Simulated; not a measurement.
{"formula": "BaCoRuO5", "space_group": "P-1", "property": "Bader charges", "method": {"name": "r²SCAN+U (U = 2.3 eV on Co), with Bader's analysis of the density", "program": "our DFT code", "known_error": "In our tests on over 100 crystals, our DFT code's and VASP's mean charges of an element differed by 0.01 e in the median, and by about 0.3 e at most, in perchlorates, where our DFT code's match a calculation with all the electrons."}, "notes": ["Sites are numbered by element in the order of the structure's list, and are given only where an element's atoms differ by 0.05 e or more.", "A Bader charge is not an oxidation state: in a salt it's usually smaller, and in an alloy it also counts how the atoms share the space.", "Our own script averages the atoms' charges, and gives any maximum of the density on a bond between two like atoms of a non-metal or metalloid to those atoms.", "The remaining notes are on the crystal's structure and ground state.", "r²SCAN+U can choose the wrong magnetic order, or give one to a crystal that really has none."], "caution": "The crystal's structure or ground state is in some doubt; see the notes after the results.", "structure": {"cell": {"a": 5.579, "b": 5.865, "c": 7.328, "alpha": 108.47, "beta": 97.26, "gamma": 109.05}, "sites": [["Ba", "2i", 0.3595, 0.693, 0.1911], ["Co", "2i", 0.3062, 0.6635, 0.6937], ["Ru", "1a", 0, 0, 0], ["Ru", "1b", 0, 0, 0.5], ["O", "2i", 0.0324, 0.1399, 0.7898], ["O", "2i", 0.0797, 0.7078, 0.8556], ["O", "2i", 0.2606, 0.8589, 0.5465], ["O", "2i", 0.2667, 0.3303, 0.5436], ["O", "2i", 0.3778, 0.2085, 0.115]], "relaxed_in": "r²SCAN+U (U = 2.3 eV on Co)", "starting_structure": "a calculated one from the Alexandria database"}, "values": {"mean_charges_e": {"Ba": 1.62, "Co": 1.61, "Ru": 2.16, "O": -1.08}, "charges_of_unlike_sites_e": {"O1": -1.04, "O2": -1.08, "O3": -1.1, "O4": -1.03, "O5": -1.12}, "mean_basin_volumes_Å3": {"Ba": 21.7, "Co": 9.5, "Ru": 9.8, "O": 12.6}}, "ground_state": {"method": "r²SCAN+U", "program": "our DFT code", "energy_above_hull_meV_per_atom": 61, "magnetic_order": "ferrimagnetic"}, "notes_on_the_results": {"notes": ["The remaining notes are on the crystal's structure and ground state.", "The crystal's relaxation began in space group C2/c with 16 atoms in the primitive cell, and didn't keep that symmetry.", "The crystal has moments on Ru, which has no U, and in our tests on such compounds the gap in r²SCAN+U was typically a third of HSE06's.", "The ground state leaves out spin–orbit coupling, which is strong on Ru, and can change or remove the moments, and with them the order and any gap."]}, "run_times": {"this_property": ["Our DFT code, r²SCAN+U single point with Bader charges (32 atoms, 112 k-points, spin-polarised): 4.5 min on 16 vCPUs (AMD EPYC)."]}}